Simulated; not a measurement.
{"formula": "Ba3Sr3Sb2N2", "space_group": "P6_3/mmc", "property": "electric field gradients and quadrupole couplings", "method": {"name": "r²SCAN+rVV10", "program": "dft", "known_error": "In our tests on 74 crystals, 83 quadrupole couplings of various elements lay typically 10% from the measured ones, and within 25% four times in five, though small ones can be far off."}, "notes": ["The gradients are for atoms at rest. Vzz is the tensor's principal value of largest size. A coupling is the size of eQVzz/h, for the isotope's tabulated quadrupole moment Q (Stone, IAEA, INDC(NDS)-0833, 2021). A site's number counts its element's sites in the structure's order.", "Spin–orbit coupling is left out, which can move the gradients at and beside Sb. In our tests it moved some heavy elements' by next to nothing, and Bi's in Bi₂Se₃ by over half.", "The remaining notes are on the crystal's structure and ground state.", "Without spin–orbit coupling, a narrow gap in r²SCAN+rVV10 of a compound of Sb, Te, Hg or Tl can be too wide as well as too narrow."], "caution": "Some of these results are doubtful; see the notes after them.", "structure": {"cell": {"a": 7.428, "c": 12.553}, "sites": [["Ba", "6h", 0.8277, 0.6554, 0.25], ["Sr", "6g", 0.5, 0, 0], ["Sb", "2a", 0, 0, 0], ["Sb", "2c", "1/3", "2/3", 0.25], ["N", "4f", "1/3", "2/3", 0.6147]], "relaxed_in": "r²SCAN+rVV10", "starting_structure": "a calculated one from the Materials Project"}, "values": {"sites": {"Ba": {"Vzz_1e21_V_per_m2": 8.56, "asymmetry": 0.93, "isotope": "137Ba", "quadrupole_coupling_size_MHz": 48.8, "highest_NQR_line_MHz": 27.7}, "Sr": {"Vzz_1e21_V_per_m2": -20.7, "asymmetry": 0.1, "isotope": "87Sr", "quadrupole_coupling_size_MHz": 153, "highest_NQR_line_MHz": 25.4}, "Sb1": {"Vzz_1e21_V_per_m2": -7.21, "asymmetry": 0.0, "Vzz_axis": "along c", "isotope": "121Sb", "quadrupole_coupling_size_MHz": 94.7, "highest_NQR_line_MHz": 28.4}, "Sb2": {"Vzz_1e21_V_per_m2": 9.37, "asymmetry": 0.0, "Vzz_axis": "along c", "isotope": "121Sb", "quadrupole_coupling_size_MHz": 123, "highest_NQR_line_MHz": 36.9}, "N": {"Vzz_1e21_V_per_m2": -0.166, "asymmetry": 0.0, "isotope": "14N", "quadrupole_coupling_size_MHz": 0.082, "highest_NQR_line_MHz": 0.062}}}, "ground_state": {"method": "r²SCAN+rVV10", "program": "dft", "energy_above_hull_meV_per_atom": 12, "magnetic_order": "none"}, "notes_on_the_results": {"notes": ["By Löwdin's projections, Sb1's p orbital along the axis of Vzz holds 1.36 electrons, and the two across it 1.31 each on average; Sb2's p orbital along the axis of Vzz holds 1.30 electrons, and the two across it 1.32 each on average. These counts move charge from anions to cations, so they compare only between sites with like neighbours, and to about 0.03 electron. In our tests an imbalance of under 0.2 electron followed the gradient poorly.", "Where the asymmetry is near 1, Vzz's sign and axis say little."]}, "run_times": {"this_property": ["r²SCAN+rVV10 single point with electric field gradients (20 atoms, 75 k-points): 24 s on 4 vCPUs (AMD EPYC).", "r²SCAN+rVV10 single point (20 atoms, 75 k-points): 43 s on 4 vCPUs (AMD EPYC).", "Together these used 4.5 vCPU-minutes."]}}